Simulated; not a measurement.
{"formula": "ScHf2Co", "space_group": "Pnma", "property": "magnetic ground state among collinear orders", "method": {"name": "r²SCAN", "program": "dft", "known_error": "On metals of V to Ni other than oxides and halides in our tests, it told rightly whether a magnet has a net moment or is an antiferromagnet in 82 of 96, made strong magnets' net moments 14% too large on average, and gave moments to 13 of 22 that have no magnetic order. Its competing phases and elements may have used any of our builds. Put on one zero, their energies agreed within 0.13 meV per atom in nine of ten, but about one magnetic run in fifty ended in another state."}, "notes": ["The values leave out spin–orbit coupling.", "r²SCAN puts the magnetic metals Cr, Fe and Co too low in energy beside many of their compounds, so one that has been made can seem unstable, most of all where that element is among its competing phases."], "values": {"magnetic_order": "none", "kind_of_order_is_decided_in_this_method": true, "net_moment_μB_per_formula_unit": 0.0}, "structure": {"cell": {"a": 6.144, "b": 8.937, "c": 5.701}, "sites": [["Sc", "4c", 0.0284, 0.25, 0.142], ["Hf", "8d", 0.1725, 0.0616, 0.6773], ["Co", "4c", 0.3853, 0.25, 0.9226]], "relaxed_in": "r²SCAN", "starting_structure": "a calculated one from the Alexandria database"}, "ground_state": {"method": "r²SCAN", "program": "dft", "energy_above_hull_meV_per_atom": 86}, "notes_on_the_results": {"notes": ["No lower state came from starting with parallel or opposed spins."]}}